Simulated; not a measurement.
{"formula": "VCo5", "space_group": "Cmmm", "property": "magnetic moments under pressure", "method": {"name": "r²SCAN, from cells of slightly less and more volume with the shape and atoms relaxed, at 0 K", "program": "dft", "known_error": "In our tests of r²SCAN on three strongly magnetic metals, the net moment's fall with pressure was within 12% of the measured one in two of them, but three times too small in YFe₂, and in 29 crystals whose d ln m/d ln V was 1 or more, another meta-GGA found no magnetic order in half, and typically differed by a factor of two in the rest."}, "notes": ["The remaining notes are on the crystal's structure and ground state.", "r²SCAN puts the magnetic metals Cr, Fe and Co too low in energy beside many of their compounds, so one that has been made can seem unstable, most of all where that element is among its competing phases.", "r²SCAN can give a metal moments that are too large, or that the real one lacks, and can choose the wrong order."], "values": {"log_moment_slope_with_log_volume": 1.19, "hydrostatic_bulk_modulus_GPa": 186}, "structure": {"cell": {"a": 3.508, "b": 10.745, "c": 3.515}, "sites": [["V", "2a", 0, 0, 0], ["Co", "2c", 0.5, 0, 0.5], ["Co", "4i", 0, 0.3319, 0], ["Co", "4j", 0, 0.1697, 0.5]], "relaxed_in": "r²SCAN", "starting_structure": "a calculated one from the Alexandria database"}, "ground_state": {"method": "r²SCAN", "program": "dft", "energy_above_hull_meV_per_atom": 55, "magnetic_order": "ferrimagnetic"}, "notes_on_the_results": {"notes": ["With 2% less and more volume (steps of 0.02 in ln V), and the shape and atoms relaxed, in the same magnetic order, the pressure changes by +3.96 and −3.49 GPa, which is a bulk modulus of 186 GPa. Each 1% of volume changes a by 0.36%, b by 0.28% and c by 0.36%.", "The integral of the spin density's size, which is 1.72 μB per atom, changes by −2.37% when squeezed and by +2.40% when stretched, so d ln m/d ln V is 1.19. The net moment changes by −0.045 and +0.038 μB per formula unit."]}, "run_times": {"this_property": ["r²SCAN relaxation in a fixed cell (6 atoms, 1,344 k-points, spin-polarised, 1 step): 4 s on one H100 GPU.", "r²SCAN relaxation in a fixed cell, 3 runs (6 atoms, 1,344 k-points, spin-polarised, 3 steps): 44 to 86 s each on 4 vCPUs, summing to 3.3 min.", "r²SCAN relaxation in a fixed cell, 4 runs (6 atoms, 1,344 k-points, spin-polarised): from 18 s (1 step) to 31 s (3 steps) on 16 vCPUs (Intel Xeon), summing to 1.7 min.", "Together these used 40 vCPU-minutes and 4 s of an H100."]}}